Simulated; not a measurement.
{"formula": "NaHgBrF2", "space_group": "P2_1/m", "property": "band gap", "method": {"name": "HSE06, without phonons or spin–orbit coupling, but for the values that name the coupling", "program": "dft", "known_error": "In our tests on 150 semiconductors to which it gave 1 to 4 eV, HSE06 missed the measured gap by 0.3 eV on average, and was up to about 1 eV too narrow in ionic ones."}, "notes": ["HSE06's band edges were sought on its k-mesh, at points where the ground state's bands lie at or near their edges, and where its own levels pointed to a narrower gap. So a place that symmetry doesn't fix is usually taken from those bands, and is only rough.", "The change that spin–orbit coupling makes to the gap is from HSE06 made self-consistent with it.", "In our tests on 16 gaps under 4 eV, HSE06 with the coupling was 0.2 eV narrower than measured on average, and it can be 1 eV narrower in an ionic crystal.", "Coordinates of k are in the reciprocal axes of the conventional cell."], "structure": {"cell": {"a": 6.195, "b": 4.261, "c": 7.569, "beta": 105.02}, "sites": [["Na", "2e", 0.1555, 0.25, 0.4196], ["Hg", "2e", 0.1964, 0.25, 0.9097], ["Br", "2e", 0.5259, 0.25, 0.7748], ["F", "2e", 0.0052, 0.25, 0.1151], ["F", "2e", 0.9446, 0.25, 0.6185]], "relaxed_in": "r²SCAN+rVV10", "starting_structure": "a calculated one from the Alexandria database"}, "values": {"band_gap_eV": 3.53, "gap_type": "indirect", "valence_top_at": "zone-boundary point k = (0, 0, 0.5)", "conduction_bottom_at": "Γ", "least_direct_gap_eV": 3.61, "least_direct_gap_at": "near k = (0, 0.05, 0)", "band_gap_with_spin_orbit_eV": 3.44, "least_direct_gap_with_spin_orbit_eV": 3.47}, "ground_state": {"method": "r²SCAN+rVV10", "program": "dft", "energy_above_hull_meV_per_atom": 47, "band_gap_eV": 2.58, "band_gap_with_spin_orbit_eV": 2.5, "magnetic_order": "none"}, "run_times": {"this_property": ["HSE06 single point with band energies, 2 runs (10 atoms): 5 s (24 k-points, bands at 1 k-point) and 28 s (48 k-points, bands at 6 k-points) on 16 vCPUs.", "HSE06+SOC single point with band energies (10 atoms, 24 k-points, bands at 1 k-point): 64 s on 16 vCPUs (Intel Xeon).", "Together these used 26 vCPU-minutes."]}}